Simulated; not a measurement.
{"formula": "Y7Ru6Sn23", "space_group": "P-3m1", "property": "relaxed structure and formation energy", "method": {"name": "r²SCAN", "program": "dft", "known_error": "On alloys and other crystals with few anions or none in our tests, it missed measured formation enthalpies by 0.05 eV per atom and volumes by 1.5% on average. Its competing phases and elements may have used any of our builds. Put on one zero, their energies agreed within 0.13 meV per atom in nine of ten, but about one magnetic run in fifty ended in another state."}, "notes": ["A learned potential took the relaxation's first steps, and DFT finished it. No distortion of lower symmetry was looked for, except any that an order of spins or orbitals brings, so the crystal may be unstable against one.", "The values with spin–orbit coupling rest on a further run, with no atom moved. All the others leave it out.", "The hull is built from a list of measured and predicted phases of these elements, in the same method. Most of those were relaxed by a learned potential and then loosely by DFT, which in a few left the potential's cell as it was.", "In our tests the cohesive energies of 22 transition metals missed by 0.4 eV per atom on average, and a compound carries its elements' errors in proportion.", "The states at the Fermi level are averaged over about 0.1 eV.", "A label such as Y1 counts that element's sites, in the structure's order.", "The formation energy is relative to hcp Y (ferromagnetic in r²SCAN, unlike the real metal; the moments lower that metal by about 40 meV per Y atom), hcp Ru and grey Sn.", "Our list of phases has no other structure of this formula, so none was compared.", "r²SCAN puts grey tin, the reference for Sn, about 0.1 eV per atom too far below white tin, the metal (against the real difference in Mehl et al., arXiv:2010.07168). So a metal's formation energy can be about 0.1 eV too high for each Sn atom, as our fit to measured intermetallics also finds, with a wide scatter. That changes its energy above the hull only where elemental Sn is a competing phase."], "structure": {"cell": {"a": 9.834, "c": 9.993}, "sites": [["Y", "1a", 0, 0, 0], ["Y", "6i", 0.484, 0.516, 0.302], ["Ru", "6i", 0.1693, 0.8307, 0.7979], ["Sn", "1b", 0, 0, 0.5], ["Sn", "2d", "1/3", "2/3", 0.1253], ["Sn", "2d", "1/3", "2/3", 0.8234], ["Sn", "6g", 0.348, 0, 0], ["Sn", "6i", 0.1166, 0.8834, 0.2778], ["Sn", "6i", 0.2227, 0.7773, 0.5386]], "relaxed_in": "r²SCAN", "before_relaxation": {"source": "a guess, made by putting other elements into another crystal's structure, and relaxing or resizing it with learned potentials", "space_group": "P-3m1", "cell": {"a": 9.826, "c": 10.011}, "sites": [["Y", "1a", 0, 0, 0], ["Y", "6i", 0.4831, 0.5169, 0.3023], ["Ru", "6i", 0.1684, 0.8316, 0.7958], ["Sn", "1b", 0, 0, 0.5], ["Sn", "2d", "1/3", "2/3", 0.117], ["Sn", "2d", "1/3", "2/3", 0.8245], ["Sn", "6g", 0.3483, 0, 0], ["Sn", "6i", 0.1168, 0.8832, 0.2842], ["Sn", "6i", 0.2254, 0.7746, 0.5388]]}}, "values": {"formation_energy_eV_per_atom": -0.485, "energy_above_hull_meV_per_atom": 0, "cohesive_energy_eV_per_atom": 4.42, "band_gap_eV": 0.0, "states_at_fermi_level_per_eV_per_atom": 0.38, "unenhanced_sommerfeld_coefficient_mJ_per_K2_per_mol_of_atoms": 0.9, "density_g_per_cm3": 7.86, "volume_Å3_per_atom": 23.25, "magnetic_order": "none", "formation_energy_with_spin_orbit_eV_per_atom": -0.485, "band_gap_with_spin_orbit_eV": 0.0, "states_at_fermi_level_with_spin_orbit_per_eV_per_atom": 0.37, "dimensions_of_bonding": 3, "is_polar": false, "nearest_neighbours_Å": {"Ru–Sn": 2.65, "Sn–Sn": 2.98, "Y–Sn": 3.11}, "neighbours": {"Y1": "12 Sn (6 at 3.41 and 6 at 3.42 Å) and 6 Ru at 3.52 Å", "Y2": "10 Sn at 3.11 to 3.38 Å and 2 Ru at 3.13 Å", "Ru": "6 Sn at 2.65 to 2.80 Å and 3 Y (2 at 3.13 and 1 at 3.52 Å)", "Sn1": "6 Sn at 2.98 Å", "Sn2": "7 Sn (1 at 3.02 and 6 at 3.44 Å) and 3 Y at 3.11 Å", "Sn3": "3 Ru at 2.80 Å, 4 Sn (1 at 3.02 and 3 at 3.41 Å) and 3 Y at 3.35 Å", "Sn4": "2 Ru at 2.65 Å (139° apart), 7 Sn (1 at 2.99 and 6 at 3.40 to 3.44 Å) and 3 Y (2 at 3.38 and 1 at 3.42 Å)", "Sn5": "2 Ru at 2.67 Å (139° apart), 6 Sn at 2.98 to 3.44 Å and 3 Y (2 at 3.29 and 1 at 3.41 Å)", "Sn6": "1 Ru at 2.75 Å, 4 Y (2 at 3.15 and 2 at 3.30 Å) and 4 Sn (1 at 3.17, 2 at 3.27 and 1 at 3.41 Å)"}, "shortest_distances_of_other_pairs_Å": {"Y–Y": 3.99}, "lowest_mixture_of_other_formulas": [{"formula": "YSn2", "space_group": "Cmcm", "share_of_atoms": 0.505, "formation_energy_eV_per_atom": -0.639, "structure_is_from": "the Materials Project"}, {"formula": "YRu4Sn6", "space_group": "I-42m", "share_of_atoms": 0.286, "formation_energy_eV_per_atom": -0.329, "structure_is_from": "the Materials Project"}, {"formula": "Ru3Sn7", "space_group": "Im-3m", "share_of_atoms": 0.208, "formation_energy_eV_per_atom": -0.166, "structure_is_from": "the Materials Project"}], "energy_above_that_mixture_meV_per_atom": -34}, "notes_on_the_results": {"notes": ["The relaxed crystal is itself among the listed phases, one built by analogy with a form of Y₇Co₆Sn₂₃.", "No lower state came from starting with parallel spins."]}, "run_times": {"relaxation_and_ground_state": ["The learned potential PET-MAD, first guess at the structure, which DFT may not use (36 atoms): 15 s on 4 vCPUs (AMD EPYC).", "r²SCAN single point, 5 runs (36 atoms): from 10 s (18 k-points, spin-polarised) to 40 s (48 k-points, spin-polarised, light settings) on 16 vCPUs, summing to 1.9 min.", "r²SCAN relaxation (36 atoms, 4×4×4 k-mesh, 6 steps): 40 s on 16 vCPUs (Intel Xeon).", "r²SCAN single point with band energies (36 atoms, 4×4×4 k-mesh, bands at 57 k-points): 73 s on 16 vCPUs (Intel Xeon).", "r²SCAN single point with density of states (36 atoms, 3×3×3 k-mesh, 6×6×6 k-mesh for the density of states): 34 s on 16 vCPUs (Intel Xeon).", "r²SCAN+SOC single point with density of states (36 atoms, 3×3×3 k-mesh, 6×6×6 k-mesh for the density of states): 55 s on 16 vCPUs (AMD EPYC).", "Together these used 85 vCPU-minutes."]}}